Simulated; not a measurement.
{"formula": "CaMnZnH6", "space_group": "P6_3/mmc", "property": "Bader charges", "method": {"name": "r²SCAN, with Bader's analysis of the density", "program": "our DFT code", "known_error": "In our tests on over 100 crystals, our DFT code's and VASP's mean charges of an element differed by 0.01 e in the median, and by about 0.3 e at most, in perchlorates, where our DFT code's match a calculation with all the electrons."}, "notes": ["A Bader charge is not an oxidation state: in a salt it's usually smaller, and in an alloy it also counts how the atoms share the space.", "Our own script averages the atoms' charges, and gives any maximum of the density on a bond between two like atoms of a non-metal or metalloid to those atoms.", "The remaining notes are on the crystal's structure and ground state.", "r²SCAN can choose the wrong magnetic order, or give one to a crystal that really has none."], "caution": "The crystal's structure or ground state is in some doubt; see the notes after the results.", "structure": {"cell": {"a": 4.476, "c": 8.888}, "sites": [["Ca", "2a", 0, 0, 0], ["Mn", "2c", "1/3", "2/3", 0.25], ["Zn", "2d", "1/3", "2/3", 0.75], ["H", "12k", 0.4822, 0.9644, 0.1229]], "relaxed_in": "r²SCAN", "starting_structure": "a calculated one from the Alexandria database"}, "values": {"mean_charges_e": {"Ca": 1.53, "Mn": 0.59, "Zn": 0.73, "H": -0.47}, "mean_basin_volumes_Å3": {"Ca": 13.4, "Mn": 12.6, "Zn": 12.1, "H": 6.5}}, "ground_state": {"method": "r²SCAN", "program": "our DFT code", "energy_above_hull_meV_per_atom": 69, "magnetic_order": "antiferromagnetic"}, "notes_on_the_results": {"notes": ["The remaining notes are on the crystal's structure and ground state.", "In its magnetic order, a distortion strains the crystal by up to 0.5% and shifts atoms by up to 0.05 Å, which is averaged out in the structure that is given.", "Without a U, the gap in r²SCAN of a compound with moments on an open d shell can be several times too narrow."]}, "run_times": {"this_property": ["Our DFT code, r²SCAN single point with Bader charges (72 atoms, 144 k-points, spin-polarised): 5.8 min on 16 vCPUs (Intel Xeon)."]}}